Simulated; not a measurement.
{"formula": "Bi2MoO6", "space_group": "Cmce", "property": "dielectric response", "method": {"name": "r²SCAN perturbation theory, at 0 K", "program": "dft"}, "notes": ["The indices and the reflectance, at normal incidence, hold well below the gap and above the vibrations, and the polarisability is by Clausius and Mossotti's relation. A single permittivity is a mean over directions, and the single index and the reflectance follow from the mean electronic permittivity. The principal indices are listed lowest first, and the birefringence is their spread.", "Tensors have x along a and y in the plane of a and b, and a Born tensor is that of the atom at its site's listed position, with a row for each direction of the field. An element's sites are numbered in the structure's order.", "The listed frequencies are harmonic, at Γ and transverse, with each degenerate set given once, and a negative one is imaginary. Stability away from Γ wasn't calculated.", "The remaining notes are on the crystal's structure and ground state.", "A real form can lie above another if it is made at high pressure or temperature. DFT can also misrank two forms, as r²SCAN puts rutile above anatase, and hcp Co above bcc.", "The ground state's two gaps alone don't show whether spin–orbit coupling has inverted the bands."], "caution": "Some of these results are doubtful; see the notes after them.", "values": {"static_permittivity": null, "electronic_permittivity": 8.02, "ionic_permittivity": null, "refractive_index": 2.83, "principal_refractive_indices": [2.664, 2.874, 2.948], "birefringence": 0.284, "reflectance_below_the_gap": 0.228, "electronic_polarisability_Å3_per_formula_unit": 20.1, "static_permittivity_tensor": null, "electronic_permittivity_tensor": [[8.26, 0, 0], [0, 7.1, 0], [0, 0, 8.69]], "born_charges_e": [{"site": "Bi", "mean": 4.89, "tensor": [[4.64, 0, 0], [0, 4.91, 1.1], [0, 0.69, 5.13]]}, {"site": "Mo", "mean": 11.53, "tensor": [[12.65, 0, 0], [0, 8.7, 0.7], [0, 0.21, 13.26]]}, {"site": "O1", "mean": -3.04, "tensor": [[-2.95, 0, 0.18], [0, -3.1, 0], [-0.32, 0, -3.08]]}, {"site": "O2", "mean": -4.17, "tensor": [[-5.58, 0, 3.75], [0, -1.33, 0], [3.43, 0, -5.61]]}, {"site": "O3", "mean": -3.45, "tensor": [[-2.43, 0, 0], [0, -4.84, -1.43], [0, -1.51, -3.07]]}], "infrared_active_frequencies_cm-1": [-362, -344, -26, 53, 77, 92, 134, 158, 180, 233, 239, 254, 296, 333, 354, 374, 454, 494, 502, 544, 601, 674], "permittivity_that_each_adds": null, "other_optical_frequencies_cm-1": [-72, 30, 44, 67, 67, 97, 104, 161, 171, 175, 184, 242, 282, 305, 310, 335, 340, 342, 373, 399, 427, 430, 435, 479, 481, 547, 593, 732, 921], "highest_polar_longitudinal_frequency_cm-1": 762}, "measured": ["Measured on Bi2MoO6 (gamma, Pca21): highest zone-centre phonon 853 cm⁻¹ (powder, Raman)."], "structure": {"cell": {"a": 5.374, "b": 16.633, "c": 5.387}, "sites": [["Bi", "8f", 0, 0.1726, 0.4769], ["Mo", "4a", 0, 0, 0], ["O", "8e", 0.25, 0.2499, 0.25], ["O", "8e", 0.25, 0.4813, 0.25], ["O", "8f", 0, 0.1099, 0.0767]], "relaxed_in": "r²SCAN", "starting_structure": "a calculated one from the Materials Project"}, "ground_state": {"method": "r²SCAN", "program": "dft", "energy_above_hull_meV_per_atom": 59, "magnetic_order": "none"}, "notes_on_the_results": {"notes": ["The static permittivity is too unsure to count as a result. A vibration at Γ is imaginary, at 362i cm⁻¹, so in r²SCAN the crystal would distort, unless zero-point motion or heat holds it. The ions' response holds only at a minimum. Moving the atoms along the vibration at 362i cm⁻¹ would lower the space group to Aea2. From the electrons and the real vibrations alone, the static permittivity would be 13.2 along a, 75.8 along b and 85.0 along c, with a mean of 58.0.", "The lowest optical vibration's kinetic energy is 62% O and 38% Mo, and the highest one's 100% O.", "By site, the lowest vibration's kinetic energy is 39% O2, 38% Mo and 23% O3.", "Spin–orbit coupling may invert the bands, and these values, which leave it out, could then be far off.", "With so narrow a gap the electronic permittivity can be far off.", "The structure's symmetry forbids piezoelectricity.", "The remaining notes are on the crystal's structure and ground state.", "The crystal lies 59 meV per atom above another structure of this formula, a measured one (COD 9011351) in space group Pca2_1.", "In r²SCAN, a gap as narrow as this crystal's is often half the real one, or less."], "on_the_method": {"known_error": "In our tests of r²SCAN on salts of Pb or Bi, without spin–orbit coupling, no electronic permittivity under 10 was compared with a measurement."}}, "run_times": {"this_property": ["r²SCAN DFPT Γ-point phonons, permittivity and Born charges with their ground state (18 atoms, 200 k-points, 800-point k-mesh for the field's response in a reduced basis): 11 min on 16 vCPUs (AMD EPYC)."]}}